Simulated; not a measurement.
{"formula": "Ti2Ag", "space_group": "I4/mmm", "property": "relaxed structure and ground state", "method": {"name": "r²SCAN-L", "program": "VASP 6.6.1", "in_general": "The crystal is relaxed with density functional theory in VASP, a plane-wave PAW code, using r²SCAN-L, a meta-GGA functional that takes the density's Laplacian in place of the orbitals' kinetic energy, with spin. DFT starts from a learned potential's guess (PET-MAD or PET-OMat) where that lies near the starting structure, and from the starting structure too where the guess goes far. A few collinear magnetic orders are tried wherever a moment survives, and the relaxation keeps the starting symmetry unless such an order lowers it. All this is at 0 K, for perfectly ordered crystals, without zero-point energy, spin–orbit coupling, a Hubbard U or long-range dispersion forces. VASP gives the energies, forces and stresses, and our own optimiser moves the atoms and the cell, with the stress corrected for the finite cutoff. With moments it converges badly in VASP at these settings. In our tests on 16 small magnets a tenth of its runs failed, and only four crystals had a result after four or more hours on 16 CPUs. Four elements that it doesn't take here converged in it to energies that seem too low by over 0.1 eV per atom, and a compound could do the same.", "caveats": ["In our tests this functional took one or more elements, which it isn't run on, to energies that seem too low by over 0.1 eV per atom. A compound could do the same."]}, "structure": {"cell": {"a": 2.933, "c": 12.023}, "sites": [["Ti", "4e", 0, 0, 0.3275], ["Ag", "2a", 0, 0, 0]], "relaxed_in": "r²SCAN-L", "starting_structure": "a calculated one from the Materials Project", "before_relaxation": {"space_group": "I4/mmm", "cell": {"a": 2.945, "c": 11.824}, "sites": [["Ti", "4e", 0, 0, 0.3285], ["Ag", "2a", 0, 0, 0]]}}, "values": {"volume_Å3_per_atom": 17.24, "density_g_per_cm3": 6.54, "formation_energy_eV_per_atom": -0.027, "band_gap_eV": 0.0, "magnetic_order": "none"}, "notes_on_the_results": {"notes": ["Relaxed Ti₂Ag: space group I4/mmm, 3 atoms in the primitive cell, 17.24 Å³ per atom, 6.54 g/cm³", "Neighbours: Ti has 8 Ti (4 at 2.79 and 4 at 2.93 Å) and 4 Ag at 2.93 Å [cuboctahedron]. Ag has 4 Ag at 2.93 Å and 8 Ti at 2.93 Å [cuboctahedron].", "Formation energy: −0.027 eV per atom, from hcp Ti (space group P6_3/mmc) and fcc Ag (space group Fm-3m).", "Magnetism: no moments. No lower state came from starting with parallel spins.", "Band gap (r²SCAN-L): none, so it is a metal. The density of states at the Fermi level, averaged over about 0.1 eV, is 0.66 per eV per atom."]}, "run_times": {"this_calculation": ["VASP, r²SCAN-L single point, 3 runs (3 atoms, light settings): from 82 s (512 k-points) to 3.0 min (512 k-points, spin-polarised) on 4 vCPUs (AMD EPYC), summing to 6.3 min.", "The learned potential PET-OMat, finite-difference Hessian to precondition DFT's relaxation, 2 runs (3 atoms): 9 to 13 s each on 4 vCPUs (Intel Xeon).", "VASP, r²SCAN-L relaxation (3 atoms, 400 k-points, 3 steps): 5.0 min on 4 vCPUs (AMD EPYC).", "VASP, r²SCAN-L relaxation (3 atoms, 2,352 k-points, 4 steps): 9.6 min on 16 vCPUs (AMD EPYC).", "VASP, r²SCAN-L single point with band energies (3 atoms, 1,125 k-points, bands at 184 k-points): 2.0 min on 16 vCPUs (AMD EPYC).", "Together these used 3.9 vCPU-hours."]}}